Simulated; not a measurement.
{"formula": "Th3As2N2", "space_group": "C2/m", "property": "orbital make-up of the electronic states", "method": {"name": "r²SCAN, with Löwdin's projections of the states", "program": "our DFT code", "known_error": "In our tests on 61 crystals, our DFT code and VASP agreed within 0.05 eV on a centre and 1 point on a share nine times in ten, but another choice of orbitals often changes a share by 10 to 60% of itself, and typically moves a centre by 0.1 eV, or by 0.3 for an early metal's d and 0.7 for a metal's p."}, "notes": ["Our DFT code projects the states on free atoms' orbitals, made orthogonal by Löwdin's method, and our own script averages over energy, so counts and shares are approximate.", "A shell's centre is the mean energy of the middle 80% of its filled states, over all its element's atoms, and its marks are the means around their 10% and 90% points. Its count includes its share of the bonds, so a formally empty shell has one too.", "What a shell has below the lowest energy that is counted, as in the 2s bands of N, O and F, is left out, so its count can be short.", "Energies are from the valence-band top, and states are counted down to −12 eV, or −17 for As 4s. A shell may have gaps between its marks, so its centre is a mean and needn't be a level. Weight in a distant band can pull a mark far out, and the centre too.", "The shares of the highest filled and the lowest empty state are means over any states that are degenerate with them. Those within 0.3 eV can differ, since a flatter band nearby can outweigh that state.", "In reality the 5f states of Th are much changed by spin–orbit coupling and by correlation, which are left out, so their figures are only a rough guide.", "The rest of the states lies in shells that aren't named, such as most elements' outer s, or in no orbital, as between the atoms. Most metals' empty p shells aren't projected on, so their neighbours' counts and shares take in part of that weight.", "The d shell of Th is wide enough to take in part of the neighbours' states, so its weight in the filled states can be too high.", "The f shell of Th is empty in the free atom, so its count is mixed in from other states, and its weight in the filled states depends much on the projection.", "r²SCAN puts the empty f levels of Th too low, so their share of the lowest empty states can be too high.", "These states are calculated without spin–orbit coupling, which would split Th 5f and Th 6d."], "structure": {"cell": {"a": 12.738, "b": 4.053, "c": 7.254, "beta": 122.36}, "sites": [["Th", "2a", 0, 0, 0], ["Th", "4i", 0.1921, 0, 0.746], ["As", "4i", 0.431, 0, 0.6554], ["N", "4i", 0.2048, 0, 0.0841]], "relaxed_in": "r²SCAN", "starting_structure": "a calculated one from the Alexandria database"}, "values": {"filled_shells": {"Th 6d": {"electrons_per_atom": 2.0, "centre_eV": -2.84, "lower_mark_eV": -7.3, "upper_mark_eV": -1.1}, "Th 5f": {"electrons_per_atom": 0.6, "centre_eV": -1.81, "lower_mark_eV": -4.4, "upper_mark_eV": -0.5}, "As 4s": {"electrons_per_atom": 1.5, "centre_eV": -9.63, "lower_mark_eV": -10.1, "upper_mark_eV": -8.4}, "As 4p": {"electrons_per_atom": 3.8, "centre_eV": -1.59, "lower_mark_eV": -3.2, "upper_mark_eV": -0.5}, "N 2p": {"electrons_per_atom": 3.8, "centre_eV": -2.81, "lower_mark_eV": -3.9, "upper_mark_eV": -1.3}}, "shares_within_0.3_eV_of_the_valence_band_top_percent": {"As 4p": 62, "Th 5f": 18, "Th 6d": 10, "N 2p": 5, "As 4s": 1, "the rest": 5}, "shares_within_0.3_eV_of_the_conduction_band_bottom_percent": {"Th 6d": 59, "Th 5f": 22, "As 4p": 10, "N 2p": 3, "the rest": 5}, "shares_of_the_highest_filled_state_percent": {"As 4p": 61, "Th 5f": 21, "Th 6d": 6, "N 2p": 6, "the rest": 5}, "shares_of_the_lowest_empty_state_percent": {"Th 6d": 65, "Th 5f": 19, "As 4p": 8, "N 2p": 3, "the rest": 5}}, "ground_state": {"method": "r²SCAN", "program": "our DFT code", "energy_above_hull_meV_per_atom": 0, "magnetic_order": "none"}, "notes_on_the_results": {"notes": ["The remaining notes are on the crystal's structure and ground state.", "At its size, the gap in r²SCAN is typically 20 to 40% too narrow, by our tests, and can be under half the real one."]}, "run_times": {"this_property": ["Our DFT code, r²SCAN single point with density of states (7 atoms, 8×8×8 k-mesh, 16×16×16 k-mesh for the density of states): 83 s on 16 vCPUs (Intel Xeon)."]}}